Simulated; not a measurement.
{"formula": "Zr4Ir12B15", "space_group": "P-1", "property": "plasma frequency and Fermi velocity", "method": {"name": "r²SCAN", "program": "The DFT code and BoltzTraP2 26.3.1", "known_error": "In our tests on 28 metals, its plasma frequencies missed the measured ones by 13% in the median and were mostly too high, most of all in the magnets Fe and FeSn, at 1.7 and 2.6 times the measured."}, "notes": ["BoltzTraP2 interpolated the bands from 6190 irreducible k-points. The sums over the Fermi surface are at 300 K, without spin–orbit coupling. The plasma frequency is Drude's, unscreened. All electrons are taken to have one mean free path λ, which isn't calculated. Correlations that make electrons heavier are left out."], "structure": {"cell": {"a": 3.53, "b": 7.542, "c": 13.077, "alpha": 90.07, "beta": 90.02, "gamma": 90.03}, "sites": [["Zr", "2i", 0.2459, 0.9988, 0.6645], ["Zr", "2i", 0.2491, 0.5006, 0.1689], ["Ir", "2i", 0.23, 0.2098, 0.4647], ["Ir", "2i", 0.2365, 0.5905, 0.6634], ["Ir", "2i", 0.2403, 0.7009, 0.3717], ["Ir", "2i", 0.247, 0.2007, 0.8726], ["Ir", "2i", 0.2484, 0.0912, 0.1649], ["Ir", "2i", 0.2513, 0.7075, 0.9623], ["B", "1a", 0, 0, 0], ["B", "1d", 0.5, 0, 0], ["B", "1g", 0, 0.5, 0.5], ["B", "2i", 0.2494, 0.423, 0.9748], ["B", "2i", 0.2549, 0.7505, 0.7996], ["B", "2i", 0.2567, 0.8267, 0.2248], ["B", "2i", 0.2617, 0.3265, 0.722], ["B", "2i", 0.2653, 0.2529, 0.3039], ["B", "2i", 0.2744, 0.9203, 0.4755]], "relaxed_in": "r²SCAN", "starting_structure": "a calculated one from the Materials Project"}, "values": {"plasma_frequency_eV": 1.73, "rms_fermi_velocity_1e5_m_per_s": 2.72, "resistivity_times_mean_free_path_1e-16_ohm_m2": 49.6, "lowest_plasma_frequency_eV": 1.06, "highest_plasma_frequency_eV": 2.39, "resistivity_times_mean_free_path_along_best_axis_1e-16_ohm_m2": 29.7, "resistivity_times_mean_free_path_along_worst_axis_1e-16_ohm_m2": 115}, "ground_state": {"method": "r²SCAN", "program": "dft", "energy_above_hull_meV_per_atom": 0, "magnetic_order": "none"}, "notes_on_the_results": {"notes": ["The plasma frequency is 2.39 eV at 2° from a, 1.47 at 4° from the normal to the ac plane and 1.06 at 4° from c, with a root mean square of 1.73. On their own k-mesh, these sums have 0.17 states per eV and atom at the Fermi level.", "The resistivity times λ is 29.7 × 10⁻¹⁶ Ω m² at 3° from a, 55.1 at 4° from the normal to the ac plane and 115 at 3° from c, with a harmonic mean of 49.6."]}, "run_times": {"this_property": ["r²SCAN single point with band energies, 20 runs (31 atoms, 128 k-points): from 51 s (bands at 106 k-points) to 3.1 min (bands at 320 k-points) on 16 vCPUs, summing to 38 min.", "BoltzTraP2, band interpolation and Boltzmann transport, 4 runs (31 atoms, 6 bands): from 3 s (106 irreducible k-points) to 21 s (2,186 irreducible k-points) on 4 vCPUs (AMD EPYC), summing to 32 s.", "BoltzTraP2, band interpolation and Boltzmann transport (31 atoms, 6 bands, 6,190 irreducible k-points): 89 s on 32 vCPUs (AMD EPYC).", "Together these used 11 vCPU-hours."]}}